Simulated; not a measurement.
{"formula": "SnSeS", "space_group": "P3m1", "property": "point defect", "of": {"defect": "interstitial H"}, "method": {"name": "r²SCAN+rVV10 supercell at one k-point, searched from several starting structures in PBEsol, corrected for its size, and set against HSE06's band edges", "program": "VASP 6.6.1, with our DFT code for the band edges and the permittivity, and pydefect 0.10.1 for the correction"}, "notes": ["Charges from +1 to −1 were calculated, in a supercell of 54 atoms whose images lie 11.2 Å apart. There, at one mean-value k-point, away from Γ, VASP relaxed eleven defect structures with PBEsol, and then, with r²SCAN+rVV10, the best at each charge that the defect held. A relaxation stops, often at its first step in the second functional, once it is predicted to gain under 4 meV more in the first or 8 meV in the second, and that gain is counted. One that runs out of steps may have up to 50 meV left. The size correction (after Kumagai and Oba) uses a static permittivity of 6.7 to 19.0 by axis.", "Only its likeliest places were calculated, so a lower one may have been missed. Only the nearest neighbours are listed, so longer bonds may be left out.", "The remaining notes are on the crystal's structure and ground state.", "The gap in r²SCAN+rVV10 is typically 20 to 30% too narrow, by our tests.", "With spin–orbit coupling a gap in r²SCAN+rVV10 is usually too narrow, so it needn't be nearer the real one than the gap without."], "caution": "Some of these results are doubtful; see the notes after them.", "values": {"host_band_gap_eV": 1.62, "stable_charges": [1, 0], "further_charges_may_be_stable": true, "transition_levels": [{"charges": "+1/0", "above_valence_band_eV": null, "below_conduction_band_eV": null}], "formation_energy_with_fermi_level_at_valence_band_top_eV": {"+1": -0.13, "0": null}, "formation_energy_with_fermi_level_in_mid_gap_eV": 0.68, "growth_for_these_energies": {"favours_the_defect": "most", "chemical_potentials_from_elements_at_0_K_eV": {"H": -0.71}, "in_equilibrium_with": ["H₂ gas at 1000 K and 1 bar"]}, "unpaired_electrons": {"+1": 0, "0": 1}}, "structure": {"cell": {"a": 3.744, "c": 6.097}, "sites": [["Sn", "1a", 0, 0, 0], ["Se", "1b", "1/3", "2/3", 0.2611], ["S", "1c", "2/3", "1/3", 0.7624]], "relaxed_in": "r²SCAN+rVV10", "starting_structure": "a calculated one from the Materials Project"}, "ground_state": {"method": "r²SCAN+rVV10", "program": "our DFT code", "energy_above_hull_meV_per_atom": 14, "magnetic_order": "none"}, "notes_on_the_results": {"notes": ["Aligned by the mean electrostatic potential, HSE06's valence-band top lies 0.24 eV below r²SCAN+rVV10's, and its conduction-band bottom 0.18 eV above r²SCAN+rVV10's, whose gap is 1.20 eV with the supercell's settings. These values leave out spin–orbit coupling, which narrows the ground state's gap by 0.12 eV. Unless it is said below, a deep level stays put while those edges move, so its depth changes by that edge's shift.", "It isn't known whether the defect can turn negative.", "At a charge of +1, it has 1 S at 1.38 Å. At a charge of 0 the defect has the localised electron. 26% of its orbital is on one Sn, with 20% in all on two Se and 16% in all on two S nearby. The Sn's 3 bonds to S, of 2.56 to 3.04 Å, change by between −0.06 and +0.11 Å, and its 3 bonds to Se, of 2.57 to 2.64 Å, lengthen by between 0.04 and 0.09 Å. Farther out, one H at 4.36 Å moves most, by 0.23 Å.", "The following capture's numbers are only for information, and aren't settled, since the energy of one of its two charges isn't. At a charge of 0 the defect can capture a hole from the valence-band top, which frees 1.43 eV. The atoms then move, by 2.5 amu^½ Å in mass-weighted distance, and give 0.37 eV to phonons, so the emission peaks at 1.05 eV. Of that relaxation, 0.14 eV is the correction for the cell's size, mostly for the ions' polarisation beyond it. The motion and its forces are only those within the cell. By the forces that set off that motion, the phonons' mean energy is 30 meV, and so the Huang–Rhys factor is 12. That makes the band 0.25 eV wide at half its height in the cold, and 0.35 eV at 300 K. The two states' parabolas cross 0.74 eV up, which is the classical barrier to capture without light. Any error in HSE06's gap passes into these energies.", "At a charge of 0 the electron is loosely trapped. In our tests such ones came out up to 1.1 eV deeper than in HSE06, so that charge's energy and levels aren't settled.", "These numbers aren't settled, and are only for information. With the Fermi level at the valence-band top, the formation energy came out at 1.30 eV at a charge of 0. A localised carrier's energy is from an orbital of the distorted cell without it, and moves with its band edge from r²SCAN to HSE06. Counted from the valence-band top, the runs put the level (+1/0) at 1.43 eV.", "H₂ is taken as no richer than at 1000 K and 1 bar, and all else is at 0 K. Steam and hydrogen's other gaseous compounds are counted only as solids at 0 K, so in a crystal that hydrogen reduces easily the true formation energy is higher. With the Fermi level less than 0.13 eV above the valence-band top its energy is below zero, so it would form until it had pushed the Fermi level back.", "The remaining notes are on the crystal's structure and ground state.", "Another structure of this formula, one from OQMD in space group Pmn2_1, lies 9 meV per atom below the crystal."], "on_the_method": {"known_error": "This sort of defect wasn't checked systematically, but donors' levels deeper than 0.1 eV were 0.4 eV from measured ones on average, and anion vacancies' 0.6 eV; formation energies were 0.5 eV off for Schottky and Frenkel pairs, nearly all in halides, and a like calculation of neutral oxygen vacancies was 0.8 eV off."}}, "run_times": {"this_property": ["Our DFT code, r²SCAN single point, 2 runs (3 atoms): 6 s (144 k-points) and 11 s (600 k-points) on 4 vCPUs (AMD EPYC).", "Our DFT code, r²SCAN single point with band energies, 3 runs (3 atoms, 144 k-points): from 6 s (bands at 35 k-points) to 8 s (bands at 127 k-points) on 4 vCPUs (AMD EPYC), summing to 20 s.", "Our DFT code, HSE06 single point with band energies (3 atoms, 243 k-points, bands at 5 k-points): 41 s on 16 vCPUs (Intel Xeon).", "Our DFT code, r²SCAN single point with band energies (3 atoms, 288 k-points, bands at 4 k-points): 4 s on 4 vCPUs (Intel Xeon).", "Our DFT code, r²SCAN DFPT Γ-point phonons, permittivity and Born charges with their ground state (3 atoms, 243 k-points, further k-points of its own for the field's response): 44 s on 4 vCPUs (Intel Xeon).", "pydefect, finite-size charge corrections, 16 runs: 2 to 3 s each on 4 vCPUs, summing to 37 s.", "Its runs, timed or not, include those on the perfect crystal, and any on an element, but not those behind its hull of competing phases."]}}